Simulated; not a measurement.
{"material": "amorphous Al₀.₈Pr₀.₂O₁.₅ on Si", "family": "amorphous insulators on silicon, germanium and other cubic channels", "design": {"channel": "Si", "host": "Al", "guest": "Pr", "share": 0.2, "nitrogen": 0}, "what": "one cell of amorphous Al₀.₈Pr₀.₂O₁.₅", "formula": "Al37Pr9O69", "method": "Quenched from the melt with the learned potential PET-MAD, which also gave the vibrations, and relaxed with its cell in r²SCAN (our DFT code). The gap with vibrations is from one snapshot, so its difference from the gap at rest is noisy. A gap is at Γ. It passes over one filled level for every 20 anions, and up to as many empty ones that are spread over fewer than ten atoms. Our DFT code is version 0.2.0, and VASP is version 6.6.1, in our patched build r10. PET-MAD gives forces in two ways, as the gradient of its energy and by a quicker direct prediction, which needn't agree with it. This cell was quenched with the gradient, and the glasses in the method's own check against measurements with the direct forces. The optical permittivity is from r²SCAN in VASP.", "check_against_measurements": {"summary": "This method failed its check, against internal photoemission from one group on 12 channels and photoemission from seven groups on silicon. Between channels, a change in the insulator's conduction edge over the channel's valence edge was 0.68 eV off (root mean square), where 0.5 was allowed and predicting no change gives 0.70. A change of insulator was 0.69 eV off for electrons, against 0.64, and 0.87 for holes, against 0.92. Without silica, both were about twice as far off as predicting no change. Against internal photoemission, the conduction edges of insulators other than silica lay 0.5 eV too low on silicon, on average, and 0.5 eV too high on germanium. Barriers for holes were 0.7 eV too high on average, and Al₂O₃'s and HfO₂'s on silicon 0.9 to 2.3 eV too high. Nine of the alloy channels weren't compared, SiGe among them. The channel's gap, which the barrier for electrons subtracts, is unchecked, as are the density, the permittivity and the bonds.", "properties": {}}, "known_limit": "Where our DFT code holds a lanthanide's 4f shell in the core, it uses pslibrary's PAW files with an added f projector. That projector was set by agreement with VASP, so a repeat in VASP isn't wholly independent.", "caveats": ["The learned potential treated Pr as La. DFT has Pr with its 4f shell in the core, so the edges leave out any 4f levels.", "By our own rule, a cell is partly crystallised if its cations' strongest Bragg peak is over half a perfect crystal's. Glassy ones have 0.15 to 0.4 of it, and some lie between.", "The hybrid's gaps of these glasses can miss those of real films by about 2 eV either way. Silica's is 9.9 eV against a measured 8.9 (Afanas'ev and Stesmans, 2000)."], "quench_ps": 14.1, "partly_crystallised": false, "density_g_cm3": 3.727, "optical_permittivity_zz": 2.901, "gap_ev": {"r2scan": 4.261, "hse06": 5.288, "dielectric_dependent_pbe0": 6.933, "dielectric_dependent_pbe0_with_vibrations": 6.676}, "cations": {"Al": {"anions_around": 4.243, "median_bond_angstrom": 1.78}, "Pr": {"anions_around": 7.667, "median_bond_angstrom": 2.519}}, "largest_force_left_ev_angstrom": 0.034, "structure_from_learned_potential": {"lattice_angstrom": [[11.5, 0.0, 0.0], [0.0, 11.5, 0.0], [0.0, 0.0, 11.5]], "sites_fractional": [["O", 0.9236, 0.144, 0.5564], ["Al", 0.1181, 0.8243, 0.0105], ["Al", 0.5376, 0.9637, 0.926], ["O", 0.0673, 0.2009, 0.3496], ["O", 0.5501, 0.3482, 0.9712], ["O", 0.6897, 0.6248, 0.3553], ["O", 0.483, 0.8196, 0.5975], ["Al", 0.741, 0.7711, 0.3515], ["O", 0.1411, 0.0354, 0.4823], ["O", 0.777, 0.7515, 0.9809], ["O", 0.8529, 0.087, 0.8218], ["O", 0.4466, 0.9967, 0.4268], ["O", 0.5752, 0.5918, 0.9601], ["O", 0.861, 0.7728, 0.4442], ["O", 0.2864, 0.3224, 0.037], ["Al", 0.0177, 0.2434, 0.4882], ["Pr", 0.9317, 0.9908, 0.4192], ["O", 0.6432, 0.7428, 0.7694], ["O", 0.0152, 0.4365, 0.7125], ["Pr", 0.2221, 0.0933, 0.8914], ["Al", 0.7852, 0.2583, 0.2729], ["Al", 0.2625, 0.9319, 0.1619], ["Al", 0.5968, 0.2172, 0.0563], ["Pr", 0.4838, 0.6783, 0.3932], ["Al", 0.4986, 0.4741, 0.9013], ["O", 0.7762, 0.3379, 0.7457], ["Al", 0.6397, 0.7233, 0.9225], ["Al", 0.6563, 0.3154, 0.8461], ["Al", 0.3023, 0.3738, 0.4167], ["O", 0.7332, 0.2387, 0.9561], ["O", 0.3467, 0.5045, 0.8862], ["O", 0.7946, 0.569, 0.6633], ["O", 0.9035, 0.3424, 0.2266], ["O", 0.0234, 0.8688, 0.5741], ["O", 0.6273, 0.376, 0.5658], ["Al", 0.0623, 0.5889, 0.9777], ["O", 0.6547, 0.9623, 0.8244], ["O", 0.2996, 0.6353, 0.2982], ["O", 0.2313, 0.0517, 0.2435], ["Al", 0.0717, 0.4489, 0.568], ["O", 0.9568, 0.3852, 0.482], ["Al", 0.9359, 0.5664, 0.7142], ["O", 0.2254, 0.9393, 0.0112], ["O", 0.6747, 0.2073, 0.1849], ["Al", 0.7142, 0.0998, 0.8836], ["O", 0.0705, 0.6837, 0.3845], ["O", 0.9549, 0.6269, 0.8535], ["O", 0.0919, 0.4416, 0.9359], ["Al", 0.4894, 0.4434, 0.5703], ["Al", 0.9948, 0.7362, 0.5059], ["Al", 0.1985, 0.1224, 0.371], ["Al", 0.4298, 0.1331, 0.4986], ["O", 0.5339, 0.8215, 0.979], ["O", 0.7117, 0.9304, 0.5835], ["O", 0.7056, 0.3824, 0.3335], ["Al", 0.1311, 0.9683, 0.6171], ["O", 0.0717, 0.1981, 0.9794], ["Al", 0.5567, 0.3469, 0.346], ["Al", 0.2057, 0.6292, 0.4203], ["O", 0.2299, 0.29, 0.8019], ["O", 0.5816, 0.443, 0.7765], ["Pr", 0.7237, 0.1886, 0.5637], ["Pr", 0.874, 0.5207, 0.3556], ["O", 0.4118, 0.8968, 0.1717], ["O", 0.19, 0.479, 0.4621], ["Al", 0.2295, 0.6576, 0.1653], ["Al", 0.7031, 0.4549, 0.6743], ["O", 0.3464, 0.6807, 0.0517], ["O", 0.0179, 0.609, 0.5892], ["O", 0.2915, 0.7031, 0.5232], ["O", 0.1682, 0.6978, 0.9204], ["O", 0.4565, 0.1782, 0.1281], ["Al", 0.5213, 0.7008, 0.6903], ["O", 0.5405, 0.6857, 0.1952], ["Al", 0.3286, 0.7936, 0.6373], ["O", 0.0735, 0.0498, 0.7394], ["Al", 0.2664, 0.2774, 0.6548], ["O", 0.616, 0.8551, 0.3873], ["O", 0.452, 0.4421, 0.4176], ["Pr", 0.6452, 0.5224, 0.1552], ["O", 0.3612, 0.1561, 0.6526], ["O", 0.547, 0.0701, 0.5969], ["O", 0.252, 0.9094, 0.6819], ["Pr", 0.09, 0.3243, 0.1503], ["O", 0.8043, 0.8277, 0.2231], ["Al", 0.8525, 0.7288, 0.1211], ["O", 0.1284, 0.5553, 0.1193], ["O", 0.8347, 0.5853, 0.1632], ["Al", 0.2355, 0.3925, 0.9142], ["O", 0.0114, 0.8939, 0.9177], ["Al", 0.3777, 0.3076, 0.158], ["O", 0.8655, 0.8491, 0.7696], ["O", 0.539, 0.2094, 0.4109], ["O", 0.9867, 0.7269, 0.0424], ["O", 0.3848, 0.7117, 0.7692], ["O", 0.5275, 0.5877, 0.5947], ["Al", 0.7238, 0.8725, 0.7206], ["Al", 0.5657, 0.9301, 0.5176], ["Al", 0.954, 0.9768, 0.8015], ["Al", 0.3141, 0.6582, 0.9002], ["O", 0.4256, 0.0284, 0.8501], ["Al", 0.9116, 0.7681, 0.8977], ["O", 0.7906, 0.1364, 0.3697], ["O", 0.3551, 0.3861, 0.6018], ["Pr", 0.9762, 0.2725, 0.8199], ["O", 0.615, 0.0641, 0.0093], ["O", 0.3068, 0.2129, 0.4405], ["O", 0.5012, 0.3884, 0.2068], ["Pr", 0.551, 0.0425, 0.2545], ["Al", 0.4588, 0.7697, 0.1043], ["O", 0.1307, 0.2918, 0.5844], ["O", 0.6042, 0.1831, 0.7846], ["Al", 0.483, 0.1041, 0.7316], ["O", 0.2726, 0.3444, 0.2659], ["O", 0.173, 0.802, 0.1616]]}, "structure_after_r2scan": {"lattice_angstrom": [[11.335, -0.165, 0.1], [-0.165, 11.406, -0.074], [0.1, -0.074, 11.617]], "sites_fractional": [["O", 0.9164, 0.1507, 0.5601], ["Al", 0.1232, 0.8239, 0.0111], ["Al", 0.5314, 0.965, 0.9196], ["O", 0.0646, 0.2035, 0.3506], ["O", 0.556, 0.3505, 0.9751], ["O", 0.6856, 0.6172, 0.3498], ["O", 0.4831, 0.8238, 0.6017], ["Al", 0.7401, 0.764, 0.3516], ["O", 0.1329, 0.0309, 0.4765], ["O", 0.7769, 0.7586, 0.9835], ["O", 0.8553, 0.0838, 0.8207], ["O", 0.4472, 0.9938, 0.4279], ["O", 0.575, 0.5953, 0.9663], ["O", 0.8569, 0.7658, 0.4478], ["O", 0.2925, 0.3208, 0.0332], ["Al", 0.0143, 0.2476, 0.4878], ["Pr", 0.9114, 0.9842, 0.4374], ["O", 0.6417, 0.7424, 0.7699], ["O", 0.0216, 0.4377, 0.7151], ["Pr", 0.2147, 0.0777, 0.8787], ["Al", 0.7862, 0.2545, 0.2741], ["Al", 0.2665, 0.9355, 0.1619], ["Al", 0.6022, 0.2165, 0.0544], ["Pr", 0.48, 0.6808, 0.3946], ["Al", 0.5017, 0.4736, 0.9045], ["O", 0.7814, 0.3392, 0.7377], ["Al", 0.64, 0.7272, 0.9219], ["Al", 0.6631, 0.32, 0.8448], ["Al", 0.2956, 0.3701, 0.4018], ["O", 0.7403, 0.2424, 0.9493], ["O", 0.3489, 0.5019, 0.888], ["O", 0.8031, 0.5768, 0.6677], ["O", 0.9078, 0.3411, 0.2277], ["O", 0.0172, 0.865, 0.5783], ["O", 0.6261, 0.3851, 0.567], ["Al", 0.059, 0.5843, 0.9823], ["O", 0.6488, 0.9647, 0.8149], ["O", 0.2966, 0.6356, 0.2976], ["O", 0.2293, 0.0561, 0.2405], ["Al", 0.0755, 0.4514, 0.571], ["O", 0.9582, 0.3914, 0.483], ["Al", 0.9438, 0.567, 0.7204], ["O", 0.2343, 0.9392, 0.0127], ["O", 0.6835, 0.2027, 0.178], ["Al", 0.7139, 0.1017, 0.8772], ["O", 0.0602, 0.6664, 0.3877], ["O", 0.9536, 0.6226, 0.862], ["O", 0.0912, 0.4353, 0.9401], ["Al", 0.4853, 0.4483, 0.5738], ["Al", 0.9902, 0.7295, 0.5105], ["Al", 0.1922, 0.1216, 0.3687], ["Al", 0.4271, 0.1323, 0.4969], ["O", 0.5306, 0.8236, 0.976], ["O", 0.7202, 0.9346, 0.5813], ["O", 0.7091, 0.3782, 0.3358], ["Al", 0.1294, 0.9678, 0.6111], ["O", 0.0705, 0.188, 0.9775], ["Al", 0.5568, 0.3497, 0.3515], ["Al", 0.2027, 0.6274, 0.4206], ["O", 0.2203, 0.2798, 0.8035], ["O", 0.5926, 0.4495, 0.7833], ["Pr", 0.7185, 0.1999, 0.5629], ["Pr", 0.8807, 0.517, 0.3413], ["O", 0.4164, 0.901, 0.1738], ["O", 0.1961, 0.4765, 0.4625], ["Al", 0.2261, 0.6567, 0.1669], ["Al", 0.709, 0.4601, 0.6745], ["O", 0.3461, 0.6778, 0.0544], ["O", 0.0325, 0.6137, 0.5997], ["O", 0.2887, 0.7088, 0.5197], ["O", 0.1694, 0.6937, 0.9243], ["O", 0.4609, 0.1753, 0.1292], ["Al", 0.5186, 0.7031, 0.6903], ["O", 0.5412, 0.6936, 0.1971], ["Al", 0.3255, 0.7946, 0.6388], ["O", 0.0711, 0.0538, 0.7305], ["Al", 0.2654, 0.2807, 0.658], ["O", 0.6182, 0.8519, 0.3913], ["O", 0.4441, 0.4366, 0.4242], ["Pr", 0.6397, 0.5276, 0.1544], ["O", 0.3601, 0.1581, 0.6473], ["O", 0.5485, 0.0725, 0.5948], ["O", 0.2489, 0.913, 0.6803], ["Pr", 0.0909, 0.3101, 0.1423], ["O", 0.809, 0.8276, 0.2295], ["Al", 0.8517, 0.7327, 0.121], ["O", 0.1187, 0.5543, 0.1238], ["O", 0.835, 0.5852, 0.154], ["Al", 0.2359, 0.386, 0.9136], ["O", 0.0247, 0.8946, 0.9084], ["Al", 0.3806, 0.3031, 0.1537], ["O", 0.8639, 0.8454, 0.7736], ["O", 0.5393, 0.2096, 0.4105], ["O", 0.9873, 0.7349, 0.0429], ["O", 0.3797, 0.7123, 0.769], ["O", 0.526, 0.5952, 0.5885], ["Al", 0.725, 0.8732, 0.7177], ["Al", 0.5677, 0.9321, 0.5181], ["Al", 0.9552, 0.9741, 0.7989], ["Al", 0.3158, 0.6551, 0.9029], ["O", 0.421, 0.0308, 0.8446], ["Al", 0.9149, 0.7684, 0.8998], ["O", 0.7803, 0.1311, 0.3697], ["O", 0.3594, 0.3977, 0.6373], ["Pr", 0.9812, 0.2666, 0.8145], ["O", 0.6145, 0.0655, 0.0007], ["O", 0.305, 0.214, 0.4381], ["O", 0.5019, 0.3864, 0.2142], ["Pr", 0.557, 0.0457, 0.2577], ["Al", 0.4595, 0.7721, 0.1053], ["O", 0.1308, 0.2924, 0.5838], ["O", 0.6045, 0.1878, 0.7816], ["Al", 0.4813, 0.1075, 0.7278], ["O", 0.2683, 0.3386, 0.2566], ["O", 0.1748, 0.8027, 0.1621]]}, "run_times": ["r²SCAN and HSE06 on the channel's crystal in our DFT code (8 atoms): 26 s on 16 vCPUs (Intel Xeon).", "melt and quench of the insulator on the channel with PET-MAD, 10 runs (229 atoms): 848 to 2,642 s each on 16 vCPUs (AMD EPYC).", "r²SCAN relaxation of the stack in our DFT code, 10 runs (229 atoms): 116 to 246 s each on 16 vCPUs (AMD EPYC, Intel Xeon).", "melt, quench and vibrations of the glass with PET-MAD, on its energy's gradient, 6 runs (115 atoms): 2,402 to 2,588 s each on 4 vCPUs (Intel Xeon).", "r²SCAN relaxation of the glass in our DFT code, 6 runs (115 atoms): 101 to 586 s each on 16 vCPUs (AMD EPYC, Intel Xeon).", "levels of the glass in our DFT code, once with HSE06 and twice with dielectric-dependent PBE0, 6 runs (115 atoms): 175 to 391 s each on 16 vCPUs (AMD EPYC, Intel Xeon)."]}